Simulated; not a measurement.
{"formula": "Li4RhTiO6", "space_group": "C2", "property": "refractive index and optical absorption", "method": {"name": "r²SCAN by independent particles, moved to HSE06's gap, without excitons, local fields, phonons or spin–orbit coupling", "program": "dft", "known_error": "We have no test on magnets, and in our tests on 54 other crystals with direct gaps over 1.2 eV, it missed the refractive index measured below the gap by 3% on average."}, "notes": ["The onsets share the error of HSE06's gap. In our one test on a magnet of a 4d or 5d metal HSE06's gap was about 2 eV wider than the measured one, and in 44 magnetic insulators of 3d metals it missed by 0.7 eV on average.", "The remaining notes are on the crystal's structure and ground state.", "r²SCAN can choose the wrong magnetic order, or give one to a crystal that really has none."], "caution": "Some of these results are doubtful; see the notes after them.", "values": {"refractive_index_at_long_wavelengths": 2.36, "electronic_permittivity": 5.6, "refractive_index_at_589_nm": 2.37, "refractive_index_at_589_nm_by_polarisation": {"along b": 3.01, "along a": 1.72, "perpendicular to the ab plane": 2.37}, "birefringence_at_long_wavelengths": 0.423, "birefringence_at_589_nm": 1.281, "abbe_number": null, "onset_of_direct_absorption_at_1_per_μm_eV": 1.67, "onset_above_band_gap_eV": 0.0, "onset_of_direct_absorption_at_10_per_μm_eV": 1.93, "direct_absorption_at_589_nm_per_μm": 33, "efficiency_of_an_ideal_solar_cell_0.5_μm_thick_by_direct_absorption_percent": 24.2}, "structure": {"cell": {"a": 5.056, "b": 8.711, "c": 5.105, "beta": 109.79}, "sites": [["Li", "2a", 0, 0, 0], ["Li", "2a", 0, 0.3191, 0], ["Li", "2a", 0, 0.6717, 0], ["Li", "2b", 0, 0.1645, 0.5], ["Rh", "2b", 0, 0.8325, 0.5], ["Ti", "2b", 0, 0.4917, 0.5], ["O", "4c", 0.2275, 0.661, 0.7293], ["O", "4c", 0.2456, 0.4887, 0.2674], ["O", "4c", 0.2446, 0.3397, 0.7369]], "relaxed_in": "r²SCAN", "starting_structure": "a calculated one from the Open Quantum Materials Database"}, "ground_state": {"method": "r²SCAN", "program": "dft", "energy_above_hull_meV_per_atom": 17, "magnetic_order": "antiferromagnetic"}, "notes_on_the_results": {"notes": ["Every transition is moved up by 1.41 eV, which makes the least direct gap 1.67 eV, as in HSE06. That is also its band gap.", "The transition across r²SCAN's least direct gap is forbidden or nearly so: its Kane energy 2|p|²/m is under 0.01 eV. No transition at that point up to 3.0 eV higher has a mean Kane energy of 1 eV.", "Some polarisation reaches 1 per μm at 1.67 eV, and at 2.02 eV all of them do, a spread of 0.35 eV. The first polarisation lies at 4° from a and the last at 6° from c, 80° apart.", "Up to 9 eV, the mean ε₂, smoothed by 0.1 eV, has 6 peaks, of which the lowest in energy and the most prominent are 5.2 at 2.1 eV, 3.3 at 4.4 eV, 7.4 at 6.5 eV and 5.8 at 8.9 eV.", "Light of 589 nm lies above the direct gap, so the index there is the real part of a complex one, which we haven't tested and which can change fast with the wavelength. The mean index doesn't rise from 656 nm to 486, where it is 2.95 and 2.14, so it has no Abbe number.", "The mean indices, the absorption, its onsets and the efficiency are from n and k averaged over the three principal polarisations, whose permittivities are the eigenvalues of the complex tensor. The electronic permittivity is the mean of those eigenvalues in the static limit, and so needn't be the mean index squared. At 589 nm the three polarisations have indices of 1.74, 2.36 and 3.01, and coefficients 4πk/λ of 19, 1.6 and 80 per μm. The onsets that are given for single polarisations are for linear ones, which needn't be these. Where the polarisations differ much, a real film or powder can be far from their mean, depending on its grains' size and orientation. Strong transitions at lower photon energies push at least one polarisation's ε₁ near or below zero there. Local fields and those transitions' lifetimes would move and weaken that resonance, so the values at this wavelength are only rough.", "Sunlight (AM1.5G) offers 23.3 mA/cm² above the band gap of 1.67 eV, of which a film 500 nm thick on a mirror, with no reflection at its front, absorbs 19.2. With only the radiative loss of a perfect absorber with that gap, a film's efficiency would be 24.2%. That is as uncertain as the absorption near the edge.", "The shift exceeds the gap that it corrects, so the strength of the absorption near the edge is uncertain. Where that absorption is strong, the index is uncertain too, even at long wavelengths. In a magnet one shift for all transitions is crude, and those within an ion's own shell, which colour many such crystals, are missing.", "HSE06 can hold up moments and open a false gap in a compound of a 4d or 5d metal that is really a metal, as many ruthenates and molybdates are.", "The remaining notes are on the crystal's structure and ground state.", "Without a U, the gap in r²SCAN of a compound with moments on an open d shell can be several times too narrow.", "The ground state leaves out spin–orbit coupling, which is strong on Rh, and can change or remove the moments, and with them the order and any gap."]}, "run_times": {"this_property": ["HSE06 single point with band energies (24 atoms, 32 k-points, bands at 6 k-points, spin-polarised): 3.1 min on 16 vCPUs (Intel Xeon).", "r²SCAN single point with independent-particle optics (24 atoms, 384 k-points, 192-point k-mesh for the optics, 152 bands, k·p interpolation between the k-points, spin-polarised): 2.0 min on 16 vCPUs (Intel Xeon).", "r²SCAN single point with independent-particle optics (24 atoms, 384 k-points, 1 k-point for the optics, 47 empty bands, spin-polarised): 74 s on 16 vCPUs (Intel Xeon).", "Together these used 1.7 vCPU-hours."]}}